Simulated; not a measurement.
{"formula": "Ba2Rh2Sn3", "space_group": "C2/m", "property": "Mössbauer parameters", "of": {"nucleus": "119Sn"}, "method": {"name": "r²SCAN", "program": "dft", "known_error": "In our tests its isomer shifts missed 27 measured ones by 0.12 mm/s on average, and its splittings were typically a quarter off, and too large for tin(II)."}, "notes": ["The parameters are for atoms at rest. Velocities are for the γ ray of 23.87 keV. The splitting has the sign of eQVzz, for the excited level's tabulated quadrupole moment Q of −132 mb (Stone, IAEA, INDC(NDS)-0833, 2021). A site's number counts its element's sites in the structure's order.", "The isomer shift is against CaSnO₃ or SnO₂, from the density at the nucleus by a straight line that is fitted to the measured shifts of 27 sites. How well it ranks similar crystals hasn't been tested.", "Spin–orbit coupling is left out, which can move the gradients at and beside Sn. In our tests it moved some heavy elements' by next to nothing, and Bi's in Bi₂Se₃ by over half.", "Where the asymmetry is near 1, the signs and Vzz's axis say little."], "values": {"sites": {"Sn1": {"isomer_shift_mm_per_s": 1.77, "quadrupole_splitting_mm_per_s": -2.1, "Vzz_1e21_V_per_m2": 22.1, "asymmetry": 0.97, "Vzz_axis": "at 67° to its shortest bond (to Rh)"}, "Sn2": {"isomer_shift_mm_per_s": 1.93, "quadrupole_splitting_mm_per_s": -0.58, "Vzz_1e21_V_per_m2": 6.26, "asymmetry": 0.87, "Vzz_axis": "at 57° to its shortest bond (to Rh)"}}, "mean_isomer_shift_mm_per_s": 1.88}, "structure": {"cell": {"a": 12.216, "b": 4.361, "c": 8.184, "beta": 121.31}, "sites": [["Ba", "4i", 0.3625, 0, 0.2331], ["Rh", "4i", 0.3759, 0, 0.7903], ["Sn", "2a", 0, 0, 0], ["Sn", "4i", 0.1492, 0, 0.4415]], "relaxed_in": "r²SCAN", "starting_structure": "a calculated one from the Alexandria database"}, "ground_state": {"method": "r²SCAN", "program": "dft", "energy_above_hull_meV_per_atom": 89, "magnetic_order": "none"}, "notes_on_the_results": {"notes": ["By Löwdin's projections, Sn1's valence shell holds 1.34 s and 2.78 p electrons, of which the p orbital along the axis of Vzz holds 0.76 electrons, and the two across it 1.01 each on average; Sn2's valence shell holds 1.36 s and 2.67 p electrons, of which the p orbital along the axis of Vzz holds 0.87 electrons, and the two across it 0.90 each on average. These counts move charge from anions to cations, so they compare only between sites with like neighbours, and to about 0.03 electron. In our tests such counts followed large changes of a gradient, but not always those of about 10%. In a few test crystals an s electron was worth about +3.6 mm/s of shift, and a p electron −0.4."]}, "run_times": {"this_property": ["r²SCAN single point with electric field gradients, 2 runs (7 atoms): 15 s (1,080 k-points) and 42 s (2,304 k-points) on 16 vCPUs.", "r²SCAN single point (7 atoms, 450 k-points): 23 s on 4 vCPUs (AMD EPYC).", "Together these used 17 vCPU-minutes."]}}